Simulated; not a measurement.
{"formula": "FeRh5Zn2B2", "space_group": "P4/mbm", "property": "relaxed structure and formation energy", "method": {"name": "r²SCAN", "program": "dft", "known_error": "On magnetic metals in our tests, it missed measured formation enthalpies by 0.08 eV per atom and volumes by 2% on average. Its competing phases and elements may have used any of our builds. Put on one zero, their energies agreed within 0.13 meV per atom in nine of ten, but about one magnetic run in fifty ended in another state."}, "notes": ["A learned potential took the relaxation's first steps, and DFT finished it. No distortion of lower symmetry was looked for, except any that an order of spins or orbitals brings, so the crystal may be unstable against one.", "The hull is built from a list of measured and predicted phases of these elements, in the same method. Most of those were relaxed by a learned potential and then loosely by DFT, which in a few left the potential's cell as it was.", "In our tests the cohesive energies of 22 transition metals missed by 0.4 eV per atom on average, and a compound carries its elements' errors in proportion.", "The states at the Fermi level are averaged over about 0.1 eV.", "A label such as Rh1 counts that element's sites, in the structure's order.", "Our list of phases has no other structure of this formula, so none was compared.", "r²SCAN puts the magnetic metals Cr, Fe and Co too low in energy beside many of their compounds, so one that has been made can seem unstable, most of all where that element is among its competing phases. In our tests, the formation energies of CoSb, Co₂P, Zr₂Co, HfCo₂, FeGe, FeSi and Cr₃Si lay about 0.1 to 0.2 eV per atom above measured ones, but those of Pt's alloys with Cr or Fe (CrPt₃, FePt, FePt₃ and Fe₃Pt) lay about as far below.", "r²SCAN can give a metal moments that are too large, or that the real one lacks, and can choose the wrong order."], "structure": {"cell": {"a": 9.264, "c": 2.864}, "sites": [["Fe", "2a", 0, 0, 0], ["Rh", "2c", 0, 0.5, 0.5], ["Rh", "8j", 0.0728, 0.2136, 0.5], ["Zn", "4g", 0.177, 0.677, 0], ["B", "4g", 0.3732, 0.8732, 0]], "relaxed_in": "r²SCAN", "before_relaxation": {"source": "a calculated one from the Alexandria database", "space_group": "P4/mbm", "cell": {"a": 9.371, "c": 2.874}, "sites": [["Fe", "2a", 0, 0, 0], ["Rh", "2c", 0, 0.5, 0.5], ["Rh", "8j", 0.0724, 0.2139, 0.5], ["Zn", "4g", 0.177, 0.677, 0], ["B", "4g", 0.3732, 0.8732, 0]]}}, "values": {"formation_energy_eV_per_atom": -0.374, "energy_above_hull_meV_per_atom": 66, "cohesive_energy_eV_per_atom": 5.09, "band_gap_eV": 0.0, "states_at_fermi_level_per_eV_per_atom": 0.26, "unenhanced_sommerfeld_coefficient_mJ_per_K2_per_mol_of_atoms": 0.61, "density_g_per_cm3": 9.77, "volume_Å3_per_atom": 12.29, "magnetic_order": "antiferromagnetic", "kind_of_order_is_decided_in_this_method": true, "net_moment_μB_per_formula_unit": 0.0, "dimensions_of_bonding": 3, "is_polar": false, "nearest_neighbours_Å": {"Rh–B": 2.12, "Fe–Rh": 2.53, "Zn–B": 2.57}, "neighbours": {"Fe": "8 Rh at 2.53 Å and 2 Fe at 2.86 Å", "Rh1": "4 B at 2.19 Å, 4 Zn at 2.73 Å and 6 Rh (4 at 2.74 and 2 at 2.86 Å)", "Rh2": "2 B at 2.12 Å (85° apart), 2 Fe at 2.53 Å, 6 Rh at 2.74 to 2.96 Å and 4 Zn (2 at 2.74 and 2 at 2.90 Å)", "Zn": "3 B (1 at 2.57 and 2 at 2.85 Å), 10 Rh (2 at 2.73, 4 at 2.74 and 4 at 2.90 Å) and 2 Zn at 2.86 Å", "B": "6 Rh (4 at 2.12 and 2 at 2.19 Å) and 3 Zn (1 at 2.57 and 2 at 2.85 Å)"}, "shortest_distances_of_other_pairs_Å": {"Fe–Zn": 3.41}, "lowest_mixture_of_other_formulas": [{"formula": "Rh2ZnB", "space_group": "Cmcm", "share_of_atoms": 0.667, "formation_energy_eV_per_atom": -0.48, "structure_is_from": "OQMD"}, {"formula": "Fe3Rh4Zn", "space_group": "R-3m", "share_of_atoms": 0.267, "formation_energy_eV_per_atom": -0.339, "structure_is_by_analogy": true}, {"formula": "RhB", "space_group": "P6_3/mmc", "share_of_atoms": 0.067, "formation_energy_eV_per_atom": -0.435, "structure_is_from": "the Materials Project"}], "energy_above_that_mixture_meV_per_atom": 66}, "notes_on_the_results": {"notes": ["The formation energy is relative to ferromagnetic bcc Fe, fcc Rh, hcp Zn and α-rhombohedral B.", "Its electrons could fill whole bands, but these overlap the next by at least 1.39 eV."]}, "run_times": {"relaxation_and_ground_state": ["The learned potential PET-OMat, first guess at the structure, which DFT may not use (20 atoms): 9 s on 4 vCPUs (AMD EPYC).", "r²SCAN single point, 2 runs (20 atoms): 28 s (40 k-points, spin-polarised) and 28 s (180 k-points, light settings) on 4 vCPUs (Intel Xeon).", "r²SCAN single point, 14 runs (spin-polarised): from 12 s (20 atoms, 180 k-points, light settings) to 1.8 min (40 atoms, 162 k-points, light settings) on 16 vCPUs, summing to 8.2 min.", "r²SCAN relaxation, 2 runs (spin-polarised): 17 s (20 atoms, 144 k-points, 6 steps) and 54 s (40 atoms, 72 k-points, 4 steps) on 16 vCPUs (Intel Xeon).", "r²SCAN single point with band energies (40 atoms, 176 k-points, bands at 107 k-points, spin-polarised): 2.6 min on 16 vCPUs (Intel Xeon).", "Together these used 3.3 vCPU-hours."]}}